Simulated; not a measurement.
{"formula": "V2GeC", "space_group": "P6_3/mmc", "property": "shifts of the vibrations at Γ with pressure", "method": {"name": "harmonic modes at Γ, from force constants by perturbation theory in r²SCAN, in cells with 2% less and more volume, with the shape and atoms relaxed", "program": "The DFT code, with our own scripts for the modes and their slopes", "known_error": "In our only test on a metal, Sb, the slope was nearly twice the measured one, while in 14 insulators without moments, half of 62 measured slopes, all under 10 cm⁻¹ per GPa, were met within 0.4."}, "notes": ["A Grüneisen parameter is −d ln ν/d ln V, and a slope is that times the frequency over the bulk modulus, both at zero pressure and 0 K.", "In our tests, two codes' Grüneisen parameters differed by up to 0.15 for lines above 170 cm⁻¹, and mostly by up to 0.4 for those from 90 to 150, and none under 90 was compared. For a line near 90 cm⁻¹ that pressure softens fast, they were −5.9 and −4.4.", "In our tests on 20 non-magnetic metals in r²SCAN, 1.5 times the k-points along each axis changed the highest line's Grüneisen parameter by 3% or less in 18, and by 10 and 14% in the other two.", "The k-points can move a metal's low modes far: in our tests a denser mesh raised one by half in one metal, and made a large imaginary one real in another."], "caution": "Some of these results are doubtful; see the notes after them.", "structure": {"cell": {"a": 3.001, "c": 12.031}, "sites": [["V", "4f", "1/3", "2/3", 0.5888], ["Ge", "2c", "1/3", "2/3", 0.25], ["C", "2a", 0, 0, 0]], "relaxed_in": "r²SCAN", "starting_structure": "a calculated one from the Materials Project"}, "values": {"highest_mode_slope_cm-1_per_GPa": 3.1, "highest_mode_gruneisen_parameter": 0.91, "least_gruneisen_parameter_of_modes_from_50_cm-1": 0.88, "modes": [{"frequency_cm-1": 120, "symmetry": "E2g", "allowed_in": "Raman", "gruneisen_parameter": 1.9, "slope_cm-1_per_GPa": 1.2, "kinetic_energy_and_motion": "Ge 96%"}, {"frequency_cm-1": 124, "symmetry": "E2u", "allowed_in": "neither Raman nor infrared", "gruneisen_parameter": 2.4, "slope_cm-1_per_GPa": 1.5, "kinetic_energy_and_motion": "V 90%"}, {"frequency_cm-1": 163, "symmetry": "E1u", "allowed_in": "infrared", "gruneisen_parameter": 2.3, "slope_cm-1_per_GPa": 1.9, "kinetic_energy_and_motion": "Ge 61%, V 36%"}, {"frequency_cm-1": 164, "symmetry": "B2u", "allowed_in": "neither Raman nor infrared", "gruneisen_parameter": 2.6, "slope_cm-1_per_GPa": 2.2, "kinetic_energy_and_motion": "V 92%"}, {"frequency_cm-1": 199, "symmetry": "B1g", "allowed_in": "neither Raman nor infrared", "gruneisen_parameter": 1.47, "slope_cm-1_per_GPa": 1.5, "kinetic_energy_and_motion": "Ge 88%"}, {"frequency_cm-1": 257, "symmetry": "E1g", "allowed_in": "Raman", "gruneisen_parameter": 1.09, "slope_cm-1_per_GPa": 1.4, "kinetic_energy_and_motion": "V 100%"}, {"frequency_cm-1": 259, "symmetry": "E2g", "allowed_in": "Raman", "gruneisen_parameter": 1.3, "slope_cm-1_per_GPa": 1.7, "kinetic_energy_and_motion": "V 96%"}, {"frequency_cm-1": 289, "symmetry": "A2u", "allowed_in": "infrared", "gruneisen_parameter": 2.12, "slope_cm-1_per_GPa": 3.1, "kinetic_energy_and_motion": "Ge 61%, V 36%"}, {"frequency_cm-1": 308, "symmetry": "A1g", "allowed_in": "Raman", "gruneisen_parameter": 2.46, "slope_cm-1_per_GPa": 3.9, "kinetic_energy_and_motion": "V 100%"}, {"frequency_cm-1": 346, "symmetry": "B1g", "allowed_in": "neither Raman nor infrared", "gruneisen_parameter": 1.78, "slope_cm-1_per_GPa": 3.1, "kinetic_energy_and_motion": "V 88%"}, {"frequency_cm-1": 634, "symmetry": "B2u", "allowed_in": "neither Raman nor infrared", "gruneisen_parameter": 1.3, "slope_cm-1_per_GPa": 4.2, "kinetic_energy_and_motion": "C 92%; stretches V–C"}, {"frequency_cm-1": 636, "symmetry": "A2u", "allowed_in": "infrared", "gruneisen_parameter": 1.32, "slope_cm-1_per_GPa": 4.3, "kinetic_energy_and_motion": "C 90%; stretches V–C"}, {"frequency_cm-1": 663, "symmetry": "E1u", "allowed_in": "infrared", "gruneisen_parameter": 0.88, "slope_cm-1_per_GPa": 3.0, "kinetic_energy_and_motion": "C 90%; stretches V–C"}, {"frequency_cm-1": 667, "symmetry": "E2u", "allowed_in": "neither Raman nor infrared", "gruneisen_parameter": 0.91, "slope_cm-1_per_GPa": 3.1, "kinetic_energy_and_motion": "C 90%; stretches V–C"}], "bulk_modulus_GPa": 196, "percent_change_of_axes_for_1_percent_of_volume": {"a": 0.35, "c": 0.3}}, "measured": ["Measured: bulk modulus 165 GPa (MAX phase)."], "ground_state": {"method": "r²SCAN", "program": "dft", "energy_above_hull_meV_per_atom": 0, "magnetic_order": "none"}, "notes_on_the_results": {"notes": ["If it's really a metal, free electrons largely hide the infrared lines.", "A separate calculation of its harmonic spectrum, by frozen waves, found no imaginary mode at its own wavevectors."]}, "run_times": {"this_property": ["r²SCAN relaxation in a fixed cell, 3 runs (8 atoms, 1,024 k-points): from 7 s (4 steps) to 13 s (3 steps) on 16 vCPUs, summing to 28 s.", "r²SCAN relaxation in a fixed cell, 2 runs (8 atoms, 1,024 k-points, 3 steps): 8 s each on 16 vCPUs (AMD EPYC).", "r²SCAN DFPT Γ-point phonons with their ground state, 3 runs (8 atoms, 1,024 k-points): 3.6 to 4.0 min each on 16 vCPUs, summing to 11 min.", "Together these used 3.3 vCPU-hours."]}}